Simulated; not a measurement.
{"formula": "BaTe", "space_group": "P6_3/mmc", "property": "point defect", "of": {"defect": "Te vacancy"}, "method": {"name": "r²SCAN+rVV10 supercell at one k-point, searched from several starting structures in PBEsol, corrected for its size, and set against HSE06's band edges", "program": "VASP 6.6.1, with our DFT code for the band edges and the permittivity, and pydefect 0.10.1 for the correction", "known_error": "Seven anion vacancies' levels were 0.6 eV from measured ones on average; formation energies were 0.5 eV off for Schottky and Frenkel pairs, nearly all in halides, and a like calculation of neutral oxygen vacancies was 0.8 eV off."}, "notes": ["Charges from +2 to 0 were calculated, in a supercell of 48 atoms whose images lie 9.6 Å apart. There, at one mean-value k-point, away from Γ, VASP relaxed six defect structures with PBEsol, and then, with r²SCAN+rVV10, the best at each charge that the defect held. A relaxation stops, often at its first step in the second functional, once it is predicted to gain under 4 meV more in the first or 8 meV in the second, and that gain is counted. One that runs out of steps may have up to 50 meV left. The size correction (after Kumagai and Oba) uses a static permittivity of 9.3 to 13.2 by axis.", "The remaining notes are on the crystal's structure and ground state.", "The gap in r²SCAN+rVV10 is typically 20 to 30% too narrow, by our tests."], "caution": "Some of these results are doubtful; see the notes after them.", "structure": {"cell": {"a": 4.803, "c": 8.586}, "sites": [["Ba", "2c", "1/3", "2/3", 0.25], ["Te", "2a", 0, 0, 0]], "relaxed_in": "r²SCAN+rVV10", "starting_structure": "a calculated one from the Alexandria database"}, "values": {"host_band_gap_eV": 2.01, "stable_charges": [2, 1, 0], "further_charges_may_be_stable": true, "transition_levels": [{"charges": "+2/+1", "above_valence_band_eV": 0.92, "below_conduction_band_eV": 1.09}, {"charges": "+1/0", "above_valence_band_eV": 1.88, "below_conduction_band_eV": 0.13}], "formation_energy_with_fermi_level_at_valence_band_top_eV": {"+2": -2.13, "+1": -1.2, "0": 0.67}, "formation_energy_with_fermi_level_in_mid_gap_eV": -0.2, "growth_for_these_energies": {"favours_the_defect": "most", "chemical_potentials_from_elements_at_0_K_eV": {"Te": -3.78}, "in_equilibrium_with": ["solid Ba₆Te₅ from Alexandria"]}, "opposite_growth": {"chemical_potentials_from_elements_at_0_K_eV": {"Te": -0.23}, "in_equilibrium_with": ["solid BaTe₂ from the Materials Project"], "adds_to_formation_energy_eV": 3.55}, "unpaired_electrons": {"+2": 0, "+1": 1, "0": 0}, "capture_of_a_carrier": {"charge_before": 2, "captures": "electron", "zero_phonon_line_eV": 1.09, "relaxation_energy_eV": 0.38, "mean_phonon_energy_meV": 12, "huang_rhys_factor": 30.5, "classical_barrier_to_nonradiative_capture_eV": 0.34, "emission_peak_if_radiative_eV": 0.71, "emission_width_at_300_K_eV": 0.33}}, "ground_state": {"method": "r²SCAN+rVV10", "program": "our DFT code", "energy_above_hull_meV_per_atom": 79, "magnetic_order": "none"}, "notes_on_the_results": {"notes": ["Aligned by the mean electrostatic potential, HSE06's valence-band top lies 0.24 eV below r²SCAN+rVV10's, and its conduction-band bottom 0.24 eV above r²SCAN+rVV10's, whose gap is 1.53 eV with the supercell's settings. These values leave out spin–orbit coupling, which narrows the ground state's gap by 0.09 eV. Unless it is said below, a deep level stays put while those edges move, so its depth changes by that edge's shift.", "At a charge of +2, its 6 nearest Ba (at first 3.51 Å away) move about 0.2 Å outwards. At a charge of +1, with one unpaired electron, its 6 nearest Ba (at first 3.51 Å away) move about 0.05 Å outwards. At a charge of 0, its 6 nearest Ba (at first 3.51 Å away) move about 0.05 Å inwards.", "At a charge of +2 the defect can capture an electron from the conduction-band bottom, which frees 1.09 eV. The atoms then move, by 5.5 amu^½ Å in mass-weighted distance, and give 0.38 eV to phonons, so the emission peaks at 0.71 eV. Of that relaxation, 0.07 eV is the correction for the cell's size, mostly for the ions' polarisation beyond it. The motion and its forces are only those within the cell. By the forces that set off that motion, the phonons' mean energy is 12 meV, and so the Huang–Rhys factor is 31. That makes the band 0.16 eV wide at half its height in the cold, and 0.33 eV at 300 K. The two states' parabolas cross 0.34 eV up, which is the classical barrier to capture without light. Any error in HSE06's gap passes into these energies. Stiff modes rule the phonons' mean energy, so the Huang–Rhys factor is a lower bound. In our tests in GaN, this method's emission peaks were 0.15 to 0.9 eV too low.", "No run was made at a negative charge, since the search stops where PBEsol shows no level of the defect's own for more electrons, so such a state isn't ruled out.", "With the Fermi level less than 1.20 eV above the valence-band top its energy is below zero, so it would form until it had pushed the Fermi level back.", "The remaining notes are on the crystal's structure and ground state.", "The crystal lies 79 meV per atom above another structure of this formula, a measured one (COD 9008602) in space group Fm-3m."]}, "run_times": {"this_property": ["Our DFT code, r²SCAN single point, 2 runs (4 atoms): 4 s (75 k-points) and 5 s (320 k-points) on 4 vCPUs (AMD EPYC).", "Our DFT code, r²SCAN single point with band energies, 3 runs (4 atoms): from 5 s (75 k-points, bands at 19 k-points) to 7 s (144 k-points, bands at 4 k-points) on 4 vCPUs, summing to 19 s.", "Our DFT code, HSE06 single point with band energies (4 atoms, 75 k-points, bands at 1 k-point): 20 s on 16 vCPUs (Intel Xeon).", "Our DFT code, r²SCAN DFPT Γ-point phonons, permittivity and Born charges with their ground state (4 atoms, 144 k-points, 405-point k-mesh for the density and further k-points of its own for the field's response): 99 s on 4 vCPUs (Intel Xeon).", "pydefect, finite-size charge corrections, 8 runs: 2 to 3 s each on 4 vCPUs, summing to 17 s.", "Its runs, timed or not, include those on the perfect crystal, and any on an element, but not those behind its hull of competing phases."]}}